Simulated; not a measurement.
{"formula": "NbSe2", "space_group": "P6_3/mmc", "property": "relaxed structure and formation energy", "method": {"name": "r²SCAN+rVV10", "program": "dft", "known_error": "On layered crystals in our tests, it missed measured formation enthalpies by 0.08 eV per atom and volumes by 1.9% on average. Its competing phases and elements may have used any of our builds. Put on one zero, their energies agreed within 0.13 meV per atom in nine of ten, but about one magnetic run in fifty ended in another state."}, "notes": ["A learned potential took the relaxation's first steps, and DFT finished it. No distortion of lower symmetry was looked for, except any that an order of spins or orbitals brings, so the crystal may be unstable against one.", "The hull is built from a list of measured and predicted phases of these elements, in the same method. Most of those were relaxed by a learned potential and then loosely by DFT, which in a few left the potential's cell as it was.", "In our tests the cohesive energies of 22 transition metals missed by 0.4 eV per atom on average, and a compound carries its elements' errors in proportion.", "The states at the Fermi level are averaged over about 0.1 eV.", "The formation energy is relative to bcc Nb and trigonal Se.", "r²SCAN+rVV10 can give a metal moments that are too large, or that the real one lacks, and can choose the wrong order."], "caution": "Some of these results are doubtful; see the notes after them.", "values": {"formation_energy_eV_per_atom": -1.009, "energy_above_hull_meV_per_atom": 0, "cohesive_energy_eV_per_atom": 5.07, "band_gap_eV": 0.0, "states_at_fermi_level_per_eV_per_atom": 0.33, "unenhanced_sommerfeld_coefficient_mJ_per_K2_per_mol_of_atoms": 0.79, "density_g_per_cm3": 6.22, "volume_Å3_per_atom": 22.33, "magnetic_order": "ferromagnetic", "kind_of_order_is_decided_in_this_method": false, "net_moment_μB_per_formula_unit": 0.86, "dimensions_of_bonding": 2, "is_polar": false, "nearest_neighbours_Å": {"Nb–Se": 2.61}, "neighbours": {"Nb": "6 Se at 2.61 Å and 6 Nb at 3.48 Å [NbSe₆ trigonal prism]", "Se": "3 Nb at 2.61 Å"}, "lowest_mixture_of_other_formulas": [{"formula": "Nb7Se12", "space_group": "C2/m", "share_of_atoms": 0.704, "formation_energy_eV_per_atom": -1.029, "structure_is_by_analogy": true}, {"formula": "NbSe3", "space_group": "P2_1/m", "share_of_atoms": 0.296, "formation_energy_eV_per_atom": -0.801, "structure_is_from": "the Materials Project"}], "energy_above_that_mixture_meV_per_atom": -48}, "measured": ["Measured at an unlisted temperature: a = 3.442 Å and c = 12.540 Å (Acta Chemica Scandinavica 18, 697, 1964; COD 1539310). The relaxed volume is 4.1% larger. In the measured cell, the relaxed fractional coordinates put every atom within 0.05 Å of its measured place.", "The measured Debye temperature is 224 K, from the low-temperature heat capacity, on a single crystal (Huang et al., arXiv:0712.2939, 2007).", "The measured plasma energy is 1.21 eV, along c, from the integrated optical conductivity, on a single crystal (Dordevic et al., Physical Review B, 2001).", "The measured plasma energy is 2.71 eV, in the basal plane, from the integrated optical conductivity, on a single crystal (Dordevic et al., Physical Review B, 2001).", "The measured electron–phonon coupling is 0.79, by McMillan's formula from the critical temperature (assessed by Klimczuk et al., arXiv:1512.04144, 2015).", "The measured superconducting critical temperature is 7.25 K, by electrical resistivity, on a single crystal (Cho et al., Nature Communications, 2018).", "The measured Sommerfeld coefficient is 19.09 mJ/K² per mole of formula units, from 0.6 to 10 K, by relaxation calorimetry, on a single crystal (Huang et al., arXiv:0712.2939, 2007).", "The measured work function is 5.9 eV, on the (001) face (quoted by Luo et al., Nature Communications, 2024).", "The measured quadrupole coupling of its Nb atoms is about 62 MHz, for ⁹³Nb, above the charge-density-wave transition, by nuclear magnetic resonance (quoted by Gomez et al., arXiv:1505.00839, 2015).", "The measured binding energy of the core level of its Nb atoms is 203.18 eV, for the 3d5/2 line, counted from the Fermi level, at room temperature, by x-ray photoemission, on a sample crystallised from an amorphous precursor (Göhler et al., Journal of Physics: Condensed Matter, 2018).", "Measured: Sommerfeld coefficient 6.17 mJ/(K²·mol of atoms) (2H).", "Measured: Sommerfeld coefficient 6.83 mJ/(K²·mol of atoms).", "Measured: band gap 0 eV (2H, a metal, no gap).", "Measured: density 6.3 g/cm³ (hexagonal, 298 K).", "Measured: density 6.3 g/cm³.", "Measured: density 6.3 g/cm³ (2H).", "Measured: volume 21.44 Å³/atom (diffraction)."], "structure": {"cell": {"a": 3.475, "c": 12.811}, "sites": [["Nb", "2b", 0, 0, 0.25], ["Se", "4f", "1/3", "2/3", 0.12]], "relaxed_in": "r²SCAN+rVV10", "before_relaxation": {"source": "a measured one from the Crystallography Open Database", "space_group": "P6_3/mmc", "cell": {"a": 3.442, "c": 12.54}, "sites": [["Nb", "2b", 0, 0, 0.25], ["Se", "4f", "1/3", "2/3", 0.116]]}}, "notes_on_the_results": {"notes": ["Through its 6 Se, Nb shares edges with 6 Nb.", "The strongest bonds, judged by their lengths, form layers, and the shortest contact between those is Se–Se at 3.67 Å.", "Another structure of this formula, a measured one (COD 2310534) in space group P-6m2, is level with the crystal, and has nearly the same volume.", "The relaxed crystal is itself among the listed phases, one from the Materials Project, and the Materials Project or the COD lists a sample in its space group.", "The magnetic order is undecided, since the lowest states are too close to rank with confidence.", "The gap depends on the order: in r²SCAN+rVV10 and on the same k-points, another state, with opposed spins and no net moment, has a gap of 0.22 eV."]}, "run_times": {"relaxation_and_ground_state": ["r²SCAN+rVV10 single point, 7 runs (6 atoms): from 6 s (363 k-points, light settings) to 12 s (576 k-points, spin-polarised, light settings) on 4 vCPUs (AMD EPYC), summing to 64 s.", "r²SCAN+rVV10 single point, 7 runs (spin-polarised, light settings): from 6 s (12 atoms, 242 k-points) to 30 s (24 atoms, 108 k-points) on 16 vCPUs (AMD EPYC), summing to 1.7 min.", "r²SCAN+rVV10 relaxation, 7 runs (spin-polarised): from 11 s (6 atoms, 363 k-points, 7 steps) to 92 s (24 atoms, 40 k-points, 7 steps) on 16 vCPUs, summing to 3.5 min.", "r²SCAN+rVV10 single point with band energies, 2 runs (6 atoms, 768 k-points, spin-polarised): 6 s (bands at 38 k-points) and 11 s (bands at 144 k-points) on 16 vCPUs (AMD EPYC).", "Together these used 92 vCPU-minutes."]}}